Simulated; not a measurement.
{"formula": "Nb4AlB", "space_group": "P4/mcc", "property": "orbital make-up of the electronic states", "method": {"name": "r²SCAN, with Löwdin's projections of the states", "program": "our DFT code", "known_error": "In our tests on 61 crystals, our DFT code and VASP agreed within 0.05 eV on a centre and 1 point on a share nine times in ten, but another choice of orbitals often changes a share by 10 to 60% of itself, and typically moves a centre by 0.1 eV, or by 0.3 for an early metal's d and 0.7 for a metal's p."}, "notes": ["Our DFT code projects the states on free atoms' orbitals, made orthogonal by Löwdin's method, and our own script averages over energy, so counts and shares are approximate.", "A shell's centre is the mean energy of the middle 80% of its filled states, over all its element's atoms, and its marks are the means around their 10% and 90% points. Its count includes its share of the bonds, so a formally empty shell has one too.", "Energies are from the Fermi level, and states are counted down to −17 eV. A shell may have gaps between its marks, so its centre is a mean and needn't be a level. Weight in a distant band can pull a mark far out, and the centre too.", "Densities of states are of both spins, and are converged to about 5%, except beside narrow peaks and in dips. Those at the Fermi level are averaged over about 0.1 eV, so beside a steep edge they take in its tail.", "The rest of the states lies in shells that aren't named, such as most elements' outer s, or in no orbital, as between the atoms. Most metals' empty p shells aren't projected on, so their neighbours' counts and shares take in part of that weight."], "values": {"filled_shells": {"Nb 4d": {"electrons_per_atom": 4.2, "centre_eV": -2.01, "lower_mark_eV": -4.6, "upper_mark_eV": -0.6}, "Al 3p": {"electrons_per_atom": 2.3, "centre_eV": -2.69, "lower_mark_eV": -5.8, "upper_mark_eV": -0.9}, "B 2p": {"electrons_per_atom": 2.4, "centre_eV": -3.03, "lower_mark_eV": -5.4, "upper_mark_eV": -1.1}}, "states_at_the_fermi_level_per_eV_per_atom": 0.55, "mean_states_per_eV_per_atom_in_ranges_from_the_fermi_level": {"−1.5 to 0 eV": 0.89, "−0.3 to 0 eV": 0.61, "0 to 0.3 eV": 0.5, "0 to 1.5 eV": 0.51}, "shares_at_the_fermi_level_percent": {"Nb 4d": 82, "B 2p": 4, "Al 3p": 4, "the rest": 9}, "states_at_the_fermi_level_per_eV_per_atom_of_its_element": {"Nb 4d": 0.68, "Al 3p": 0.13, "B 2p": 0.14}}, "structure": {"cell": {"a": 6.06, "c": 5.081}, "sites": [["Nb", "8m", 0.1843, 0.3642, 0], ["Al", "2a", 0, 0, 0.25], ["B", "2c", 0.5, 0.5, 0.25]], "relaxed_in": "r²SCAN", "starting_structure": "a calculated one from the Alexandria database"}, "ground_state": {"method": "r²SCAN", "program": "our DFT code", "energy_above_hull_meV_per_atom": 57, "magnetic_order": "none"}, "notes_on_the_results": {"notes": ["Within 1.5 eV of the Fermi level the density of states, per eV and atom and averaged over about 0.1 eV, is highest (1.53) at −1.15 eV. It stays above half of that from −2.23 to −0.88 eV, which reaches beyond those 1.5 eV. Within 1.5 eV of the Fermi level it is lowest (0.33) at +0.75 eV."]}, "run_times": {"this_property": ["Our DFT code, r²SCAN single point with density of states (12 atoms, 252 k-points, 1,573-point k-mesh for the density of states): 18 s on 16 vCPUs (AMD EPYC)."]}}